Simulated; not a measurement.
{"formula": "Rb2Bi2(SeO3)3F2", "space_group": "Cm", "property": "lattice thermal conductivity", "of": {"temperature_K": 600}, "method": {"name": "the phonons' Boltzmann equation with three-phonon, four-phonon and isotope scattering, and wave-like tunnelling between branches, on forces from r²SCAN", "program": "The DFT code, phono3py 4.13 and FourPhonon 1.3, with our own scripts for the force constants", "known_error": "In our tests near 300 K, some in PBEsol, crystals that were too anharmonic for this method or had imaginary modes came out at 0.3 to 4 times the measured value."}, "notes": ["An element's sites are numbered in the order in which the structure lists them.", "Wavevectors q are in the reciprocal axes of the conventional cell.", "The vibrations are calculated without spin–orbit coupling, which can shift them with such heavy atoms.", "The remaining notes are on the crystal's structure and ground state.", "With spin–orbit coupling a gap in r²SCAN is usually too narrow, so it needn't be nearer the real one than the gap without."], "caution": "Some of these results are doubtful; see the notes after them.", "structure": {"cell": {"a": 13.189, "b": 5.971, "c": 7.719, "beta": 92.91}, "sites": [["Rb", "2a", 0, 0, 0], ["Rb", "2a", 0.4246, 0, 0.3419], ["Bi", "2a", 0.1151, 0, 0.5226], ["Bi", "2a", 0.7115, 0, 0.1821], ["Se", "2a", 0.3088, 0, 0.8973], ["Se", "2a", 0.6117, 0, 0.7498], ["Se", "2a", 0.8432, 0, 0.5623], ["O", "2a", 0.1878, 0, 0.8135], ["O", "2a", 0.5843, 0, 0.9635], ["O", "2a", 0.9415, 0, 0.4246], ["O", "4b", 0.0378, 0.2849, 0.6683], ["O", "4b", 0.2723, 0.2842, 0.4775], ["O", "4b", 0.3092, 0.2237, 0.0357], ["F", "4b", 0.0973, 0.2522, 0.2669]], "relaxed_in": "r²SCAN", "starting_structure": "a measured one from the Crystallography Open Database"}, "values": {"conductivity_W_per_m_K": null}, "ground_state": {"method": "r²SCAN", "program": "dft", "energy_above_hull_meV_per_atom": 0, "magnetic_order": "none"}, "notes_on_the_results": {"notes": ["The conductivity isn't settled, since at 600 K the calculated widths of its phonons are on average 29.7% of their frequencies, counting none as over 100%, and we trust this perturbation theory only up to 8%. Without four-phonon scattering, whose calculated rates are unsure once they are so high, the mean width would be 12.7%. The fitted force constants give no imaginary phonon.", "The solution itself came to 0.65 W/(m K), as a mean over directions. That and the figures below may be far off, and count as no values. In our tests, crystals that were too anharmonic mostly came out at 0.4 to 0.9 times their measured conductivities, but CuI at 4 times. The force constants were fitted to the forces in 142 randomly displaced supercells, with Born charges found by perturbation theory with r²SCAN.", "By direction, the solution came to 0.50 W/(m K) along a, 0.81 along b and 0.62 along c, and its principal values are 0.47, 0.66 and 0.81. The lowest lies 24° from a.", "The heat capacity is 2.31 MJ/(m³ K). In displacements as large as classical thermal motion's, the cubic forces are 24% of the harmonic ones. The strongest bonds set that figure, which says little of a loosely held atom. Over all the modes, most of which carry little heat, the phonons' widths are on average 29.7% of their frequencies, and would be 12.7% without four-phonon scattering. Four-phonon collisions make 38% of the scattering of those that carry the heat.", "Half of the heat is carried by phonons below 29 cm⁻¹, and nine tenths below 343, in a spectrum that reaches 826 and whose widest gap runs from 514 to 659. Half is carried by free paths of over 4.2 nm, in modes that hold 0.26% of the heat capacity. Half is carried by phonons that are faster than 2.0 km/s, and half by those that live longer than 1.6 ps. These medians follow whichever modes still carry the heat, so more scattering can raise them.", "By frequency, in steps of 100 cm⁻¹ from zero, the shares of the heat are 80, 4, 5, 4, 2, 0 and 1%, with 4% above 700. By branch, counted from the lowest at each wavevector, the first 6 carry 23, 28, 24, 0, 1 and 1%, and the other 48 together 23%.", "These are the 8 modes with the largest shares of the heat on this mesh of 378 wavevectors, each with its number of equivalent wavevectors, its frequency, speed and lifetime, and their joint share: branch 1 at q = (0, 0, 1/7), ×2, 10 cm⁻¹, 2.2 km/s, 16 ps, 6.3%; branch 2 at q = (1/3, 0, 0), ×2, 15 cm⁻¹, 2.3 km/s, 8.0 ps, 5.2%; branch 2 at q = (0, 1/9, 0), ×2, 15 cm⁻¹, 2.4 km/s, 9.2 ps, 4.3%; branch 3 at q = (0, 0, 1/7), ×2, 22 cm⁻¹, 3.5 km/s, 3.7 ps, 3.6%; branch 3 at q = (1/3, 0, 0), ×2, 27 cm⁻¹, 3.0 km/s, 3.0 ps, 3.3%; branch 3 at q = (0, 1/9, 0), ×2, 24 cm⁻¹, 3.7 km/s, 2.9 ps, 3.3%; branch 2 at q = (1/3, 1/9, 0), ×4, 21 cm⁻¹, 2.0 km/s, 3.6 ps, 2.7%; branch 2 at q = (0, 1/9, 1/7), ×4, 19 cm⁻¹, 2.0 km/s, 4.3 ps, 2.6%. The modes nearest Γ also stand for the longer waves that the mesh misses, so their shares, and those of the lowest frequencies, depend on the mesh. The four-phonon rates are sampled at random, so the lifetime and share of a mode that is scattered mostly that way can be far off.", "It would be 19% higher without four-phonon scattering, the same with one isotope of each element, and the same by relaxation times, which treat every collision as resisting the flow. Tunnelling between modes gives 79% of it, or 0.51 W/(m K), which is left out of the shares of the heat above. Our own correction for the longest sound waves, which phono3py's mesh samples poorly, gives 4% of the conductivity. In grains of 100 nm, whose walls scatter every phonon, it is 0.64 W/(m K), or 98% as much. That includes 0.51 W/(m K) of tunnelling, which was calculated again with the walls' scattering added to the modes' widths. Of the heat in those grains, tunnelling aside, half is carried below 32 cm⁻¹ and nine tenths below 362, and the lowest three branches carry 73%. With tunnelling, the conductivity within such a grain is 0.49 W/(m K) along a, 0.80 along b and 0.61 along c. Tunnelling isn't calculated again for the mean values without four-phonon scattering and with one isotope of each element, but is held at 0.51 W/(m K).", "By the fitted force constants, the lowest optical mode at Γ is 52 cm⁻¹, with 56% of its kinetic energy on O (33% on O5 and 13% on O1), 17% on Bi (17% on Bi2) and 13% on Se; and the lowest mode of the waves that double the cell, at the zone-boundary point q = (1, 0, 0), is 27 cm⁻¹, moving the atoms mostly along b, with 40% of its kinetic energy on Bi (25% on Bi1 and 16% on Bi2), 20% on Rb (12% on Rb1), 17% on O (10% on O5) and 15% on Se. Under 40 cm⁻¹ the fit can be off by tens of cm⁻¹, and can hide a weak instability. A mode can be low because its atoms are heavy, so these shares needn't show which atom is held most loosely.", "At 600 K its phonons are strongly damped. Heat then also shifts their frequencies, which is left out, and can change the value by a third or more.", "A separate calculation of its harmonic spectrum, by frozen waves, found no imaginary mode at its own wavevectors.", "The remaining notes are on the crystal's structure and ground state.", "Without spin–orbit coupling, a wide gap in r²SCAN of an oxide of Bi is typically within about 10% of the measured edge of absorption."]}, "run_times": {"this_property": ["Drawing of randomly displaced supercells: 2 s on 4 vCPUs (AMD EPYC).", "r²SCAN single point, 126 runs: from 7 s (72 atoms, 4 k-points) to 29 s (90 atoms, 2×2×2 k-mesh) on 16 vCPUs (AMD EPYC), summing to 26 min.", "r²SCAN single point, 20 runs: from 16 s to 22 s (both of those: 54 atoms, 4 k-points) on 4 vCPUs (AMD EPYC), summing to 6.3 min.", "r²SCAN DFPT permittivity and Born charges with their ground state (18 atoms, 36 k-points, further k-points of its own for the field's response): 30 s on 16 vCPUs (AMD EPYC).", "phono3py and FourPhonon, phonon Boltzmann transport with three-phonon scattering and randomly sampled four-phonon processes, after a fit of force constants to given forces (18 atoms, 378 three-phonon q-points): 13 min on 16 vCPUs (AMD EPYC).", "Together these used 11 vCPU-hours."]}}